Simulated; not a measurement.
{"material": "amorphous Sb₅₄Se₄₆", "family": "infrared chalcogenide glasses", "design": {"base": "Se", "second": "Sb", "second_percent": 54, "third": null, "third_percent": 0, "fourth": null, "fourth_percent": 0}, "nominal_atomic_percent": {"Sb": 54.0, "Se": 46.0}, "method": "One cell of this glass, which learned potentials quenched from the melt and DFT then relaxed. One cell's values scatter about the glass's. The melts were cooled under a load, which was chosen to bring six trial glasses near their measured densities. So fast a quench leaves more disorder than a real glass has, and the composition may really crystallise or unmix. VASP then calculated the cells in r²SCAN+rVV10 at one k-point, without spin. A cell counts as relaxed if no force is over 0.15 eV/Å. A learned potential proposes how the ions follow a strain or a field, and directions in which it slides are pinned. That can leave one cell's modulus a fifth too high. The moduli are Voigt's averages, an upper bound. Neighbours are counted within 0.4 Å of the sum of their covalent radii but not across four-membered rings, and their means are over the atoms. The mean bond length averages each kind of bond's median. The formation energy is from the elements' crystals and molecules, whose runs had their own cutoff and k-meshes, with no correction. The electrons' responses are plain r²SCAN's. The spectrum is of independent electrons on a finer mesh, with the empty bands raised by HSE06's shift. Tauc's line is fitted where α is 100,000 to 400,000 per cm. The index is at 1550 nm, from that spectrum alone. The index leaves out the defects' absorption, below the Tauc gap or under 0.25 eV in r²SCAN. A nearly gapless cell's index can be a fifth from the others'.", "check_against_measurements": {"summary": "Against measurements on chalcogenide films and glasses, this method's mean error, and its root-mean-square error in a change, were: density 3% low and 4% (32 cases, and 1 with no value); Young's modulus 14% low and 20% (32 cases); index 7% high and 11% (18 cases); dielectric constant κ 4% high and 24% (8 cases, and 2 with no value); Tauc gap 22% low and 29% (27 cases). Over amorphous materials of all sorts, they were 1% high and 2% for 50 bond lengths, and 1% high and 13% for 53 coordination numbers. Between like materials the Tauc gap did no better than predicting no change. There were too few cases to judge dielectric constant κ. No formation energy or thermal conductivity was compared.", "properties": {"density": {"bar": "met", "least_change_taken_as_resolved": "10%"}, "Young's modulus": {"bar": "missed, with an error in a change of 20%, against a bar of 13% and 44% for predicting no change", "least_change_taken_as_resolved": "22%"}, "refractive index": {"bar": "missed, with an error in a change of 11%, against a bar of 3.5% and 22% for predicting no change", "least_change_taken_as_resolved": "13%"}, "mean bond length": {"bar": "missed, with an error in a change of 2.7% among films, against a bar of 2% and 22% for predicting no change", "least_change_taken_as_resolved": "4%"}, "mean coordination number": {"bar": "missed, with an error in a change of 13% (15% among films), against a bar of 10% and 69% for predicting no change", "least_change_taken_as_resolved": "17%"}}, "failed": {"Tauc gap, between like materials": "an error in a change of 29%, against a bar of 9% and 24% for predicting no change"}}, "atoms_in_the_cell": {"Sb": 54, "Se": 46}, "density_g_per_cm3": 5.665, "youngs_modulus_gpa": 27.353, "mean_coordination": 2.78, "mean_bond_length_angstrom": 2.742, "formation_energy_ev_per_atom": -0.11, "bulk_modulus_gpa": 20.903, "shear_modulus_gpa": 10.669, "failures": [], "structure_from_the_learned_potential": {"cubic_cell_side_angstrom": 14.319, "positions_angstrom": {"Sb": [[2.926, 4.185, 5.438], [8.902, 12.191, 1.923], [14.193, 7.826, 2.717], [5.498, 5.194, 11.344], [3.624, 10.258, 10.354], [1.72, 0.555, 1.796], [11.139, 6.303, 10.653], [8.438, 3.467, 1.534], [0.48, 10.442, 1.723], [3.586, 0.906, 12.62], [6.49, 8.722, 4.974], [4.117, 3.958, 0.996], [5.357, 13.24, 11.393], [3.588, 5.898, 9.12], [0.66, 2.604, 9.081], [5.803, 2.519, 13.49], [9.491, 2.428, 8.357], [12.754, 4.129, 5.932], [13.94, 6.551, 0.113], [11.303, 13.019, 9.543], [13.784, 10.805, 10.157], [9.798, 8.022, 6.969], [9.613, 11.812, 11.573], [1.312, 4.982, 12.311], [4.628, 1.667, 8.38], [8.951, 0.092, 12.683], [6.675, 2.895, 5.076], [6.236, 5.139, 2.649], [0.105, 2.154, 4.617], [6.501, 11.889, 7.326], [3.314, 10.228, 2.293], [11.163, 6.432, 13.87], [1.123, 7.894, 5.71], [13.074, 1.764, 12.233], [11.771, 11.537, 13.49], [12.773, 13.258, 2.363], [10.707, 0.121, 5.501], [9.217, 4.22, 11.375], [5.708, 7.534, 1.03], [5.806, 0.367, 1.636], [9.122, 13.866, 7.872], [7.24, 7.96, 9.038], [9.744, 6.824, 2.125], [0.905, 5.381, 7.225], [11.542, 8.774, 3.316], [13.048, 11.316, 6.142], [2.137, 7.785, 10.883], [1.664, 11.768, 11.803], [3.886, 13.917, 4.905], [1.238, 9.459, 13.433], [3.734, 6.976, 4.881], [7.956, 8.191, 12.923], [13.485, 3.933, 1.179], [2.485, 9.847, 7.69]], "Se": [[8.164, 10.575, 5.678], [7.235, 0.597, 10.73], [10.603, 13.974, 1.022], [4.199, 13.296, 9.091], [4.158, 10.974, 6.02], [12.002, 7.65, 5.6], [12.8, 9.365, 12.495], [4.853, 7.863, 7.8], [2.768, 3.364, 10.526], [10.794, 12.104, 4.359], [0.298, 0.464, 10.521], [3.248, 7.497, 2.298], [11.009, 3.847, 13.655], [6.294, 0.723, 6.495], [7.361, 5.028, 9.448], [5.001, 4.229, 7.059], [0.811, 11.864, 7.887], [12.453, 1.466, 3.058], [14.263, 13.775, 0.175], [5.644, 12.692, 3.401], [9.055, 3.462, 6.017], [1.607, 13.044, 3.644], [12.099, 2.399, 7.801], [7.154, 10.655, 9.465], [10.836, 1.199, 10.901], [10.383, 4.49, 3.018], [13.035, 13.89, 6.544], [1.093, 2.891, 13.925], [3.632, 5.925, 13.554], [0.068, 8.333, 9.409], [10.098, 10.192, 0.668], [3.538, 13.562, 0.413], [10.715, 5.823, 8.104], [8.055, 1.398, 3.121], [4.124, 1.822, 3.418], [0.645, 4.4, 3.288], [5.838, 7.975, 11.361], [6.897, 9.358, 2.437], [13.346, 4.018, 10.871], [3.993, 9.933, 14.145], [7.867, 5.608, 13.241], [9.568, 8.411, 10.819], [7.149, 12.799, 14.297], [2.383, 1.372, 7.162], [8.171, 6.745, 5.287], [11.389, 10.615, 7.998]]}}, "structure_relaxed_by_dft": {"cubic_cell_side_angstrom": 14.41, "positions_angstrom": {"Sb": [[2.885, 4.306, 5.565], [8.908, 12.218, 1.817], [14.392, 8.078, 2.883], [5.502, 5.085, 11.443], [3.691, 10.382, 10.489], [1.618, 0.375, 1.768], [11.167, 6.362, 10.688], [8.54, 3.553, 1.552], [0.697, 10.745, 1.8], [3.592, 0.775, 12.798], [6.563, 8.816, 4.977], [4.151, 3.966, 0.961], [5.394, 13.245, 11.517], [3.679, 5.784, 9.166], [0.601, 2.62, 9.13], [5.831, 2.4, 13.626], [9.57, 2.52, 8.407], [12.91, 4.061, 5.871], [14.223, 6.662, 0.272], [11.384, 13.182, 9.544], [13.923, 11.036, 10.067], [9.778, 8.013, 7.034], [9.713, 11.948, 11.603], [1.303, 4.949, 12.36], [4.513, 1.604, 8.562], [8.97, 0.13, 12.695], [6.688, 2.796, 5.025], [6.287, 5.117, 2.634], [0.158, 2.009, 4.617], [6.671, 11.894, 7.323], [3.568, 10.271, 2.157], [11.495, 6.587, 13.884], [1.088, 7.974, 5.814], [13.155, 1.793, 12.333], [11.837, 11.602, 13.557], [12.723, 13.316, 2.26], [10.856, 0.312, 5.581], [9.262, 4.264, 11.548], [5.759, 7.501, 1.017], [5.782, 0.311, 1.674], [9.203, 14.056, 7.882], [7.244, 7.933, 9.157], [9.933, 6.978, 1.973], [0.75, 5.409, 7.273], [11.619, 8.903, 3.365], [13.028, 11.491, 6.118], [2.116, 7.988, 11.157], [1.683, 11.967, 11.762], [4.038, 14.026, 4.989], [1.227, 9.665, 13.4], [3.723, 7.097, 4.982], [7.91, 8.229, 13.025], [13.581, 4.003, 1.27], [2.562, 9.928, 7.793]], "Se": [[8.307, 10.614, 5.67], [7.244, 0.455, 10.683], [10.532, 14.11, 0.967], [4.13, 13.346, 9.248], [4.283, 11.062, 6.131], [11.996, 7.754, 5.648], [12.949, 9.488, 12.529], [4.848, 7.873, 7.937], [2.782, 3.287, 10.617], [10.892, 12.378, 4.39], [0.229, 0.489, 10.558], [3.274, 7.544, 2.348], [11.281, 3.993, 13.801], [6.131, 0.637, 6.521], [7.411, 4.845, 9.58], [4.947, 4.3, 7.318], [0.868, 11.975, 7.892], [12.589, 1.444, 3.006], [14.299, 13.871, 0.026], [5.788, 12.764, 3.559], [8.991, 3.473, 6.047], [1.244, 12.881, 3.594], [12.216, 2.484, 7.86], [7.205, 10.613, 9.478], [10.872, 1.276, 10.975], [10.462, 4.682, 3.019], [13.158, 14.043, 6.647], [1.04, 2.92, 14.017], [3.671, 5.962, 13.607], [0.188, 8.517, 9.5], [10.122, 10.202, 0.56], [3.536, 13.472, 0.511], [10.741, 5.803, 8.146], [8.061, 1.446, 3.161], [4.065, 1.755, 3.392], [0.877, 4.243, 3.304], [5.835, 7.868, 11.45], [6.918, 9.402, 2.416], [13.432, 4.047, 10.929], [4.091, 9.863, 14.084], [8.0, 5.651, 13.428], [9.597, 8.46, 10.941], [7.16, 12.815, 14.346], [2.347, 1.398, 7.23], [8.158, 6.775, 5.346], [11.377, 10.815, 7.999]]}}, "run_times": ["melt and quench on a learned NEP in LAMMPS, and an anneal on PET-MAD-S 1.6, 6 runs (100 atoms): 1,095 to 1,286 s each on 4 vCPUs (AMD EPYC).", "r²SCAN+rVV10 relaxation in VASP, 6 runs (100 atoms): 330 to 2,841 s each on 16 vCPUs (AMD EPYC, Intel Xeon).", "r²SCAN response to a field in VASP, with no result, 2 runs: 4,171 to 6,886 s each on 16 vCPUs (AMD EPYC, Intel Xeon).", "r²SCAN+rVV10 elastic constants in VASP, 6 runs (100 atoms): 810 to 1,522 s each on 16 vCPUs (AMD EPYC, Intel Xeon).", "HSE06 levels in VASP, 4 runs (100 atoms): 167 to 272 s each on 16 vCPUs (AMD EPYC, Intel Xeon).", "r²SCAN optical spectrum in VASP, 4 runs (100 atoms): 424 to 766 s each on 16 vCPUs (AMD EPYC, Intel Xeon).", "r²SCAN response to a field in VASP, 2 runs (100 atoms): 2,387 to 7,623 s each on 16 vCPUs (AMD EPYC, Intel Xeon).", "r²SCAN+rVV10 force constants in VASP, 2 runs (100 atoms): 392 to 606 s each on 16 vCPUs (AMD EPYC)."]}